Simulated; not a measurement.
{"formula": "LiSbSeS", "space_group": "Cc", "property": "band gap", "method": {"name": "HSE06, without phonons or spin–orbit coupling, but for the values that name the coupling", "program": "dft", "known_error": "In our tests on 27 semiconductors to which it gave under 1 eV, HSE06 missed the measured gap by 0.2 eV on average."}, "notes": ["HSE06's band edges were sought on its k-mesh, at points where the ground state's bands lie at or near their edges, and where its own levels pointed to a narrower gap. So a place that symmetry doesn't fix is usually taken from those bands, and is only rough.", "The change that spin–orbit coupling makes to the gap is from HSE06 made self-consistent with it.", "The gap with the coupling is the one to compare with measurement.", "In our tests on 16 gaps under 4 eV, HSE06 with the coupling was 0.2 eV narrower than measured on average, and it can be 1 eV narrower in an ionic crystal.", "Coordinates of k are in the reciprocal axes of the conventional cell.", "The remaining notes are on the crystal's structure and ground state.", "The ground state's two gaps alone don't show whether spin–orbit coupling has inverted the bands."], "caution": "Some of these results are doubtful; see the notes after them.", "values": {"band_gap_eV": 0.31, "gap_type": "indirect, but nearly direct", "valence_top_at": "near k = (0.5, 0.5, −0.5)", "conduction_bottom_at": "near k = (0.46, 0.48, −0.46)", "least_direct_gap_eV": 0.32, "least_direct_gap_at": "near k = (0.48, 0.48, −0.47)", "band_gap_with_spin_orbit_eV": 0.17, "gap_type_with_spin_orbit": "direct, or nearly so", "least_direct_gap_with_spin_orbit_eV": 0.17}, "structure": {"cell": {"a": 12.612, "b": 5.676, "c": 5.738, "beta": 114.49}, "sites": [["Li", "4a", 0, 0.2402, 0], ["Sb", "4a", 0.2214, 0.2491, 0.7303], ["Se", "4a", 0.2584, 0.2502, 0.2993], ["S", "4a", 0.0151, 0.2473, 0.555]], "relaxed_in": "r²SCAN", "starting_structure": "a calculated one, made by putting other elements into a structure from the Materials Project or the Crystallography Open Database and relaxing it with the learned potential PET-OMat"}, "ground_state": {"method": "r²SCAN", "program": "dft", "energy_above_hull_meV_per_atom": 33, "band_gap_eV": 0.26, "band_gap_with_spin_orbit_eV": 0.12, "magnetic_order": "none"}, "notes_on_the_results": {"notes": ["At their nearest, the two edges' k-points lie 0.05 Å⁻¹ apart.", "In so narrow a gap the coupling may have inverted the bands, which this calculation doesn't check."]}, "run_times": {"this_property": ["HSE06 single point with band energies, 8 runs (8 atoms): from 15 s (60 k-points, bands at 6 k-points) to 47 s (75 k-points, bands at 15 k-points) on 16 vCPUs (Intel Xeon), summing to 4.6 min.", "HSE06+SOC single point with band energies, 5 runs (8 atoms, 60 k-points): from 4.4 min (bands at 4 k-points) to 8.8 min (bands at 15 k-points) on 16 vCPUs (Intel Xeon), summing to 31 min.", "Together these used 9.4 vCPU-hours."]}}